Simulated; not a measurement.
{"formula": "Sc6Se5", "space_group": "C2/m", "property": "plasma frequency and Fermi velocity", "method": {"name": "r²SCAN", "program": "The DFT code and BoltzTraP2 26.3.1", "known_error": "In our tests on 28 metals, its plasma frequencies missed the measured ones by 13% in the median and were mostly too high, most of all in the magnets Fe and FeSn, at 1.7 and 2.6 times the measured."}, "notes": ["BoltzTraP2 interpolated the bands from 5700 irreducible k-points. The sums over the Fermi surface are at 300 K, without spin–orbit coupling. The plasma frequency is Drude's, unscreened. All electrons are taken to have one mean free path λ, which isn't calculated. Correlations that make electrons heavier are left out."], "structure": {"cell": {"a": 6.592, "b": 11.411, "c": 6.601, "beta": 109.57}, "sites": [["Sc", "4i", 0.2505, 0, 0.7529], ["Sc", "8j", 0.2471, 0.3335, 0.7455], ["Se", "2a", 0, 0, 0], ["Se", "4g", 0, 0.3309, 0], ["Se", "4h", 0, 0.1654, 0.5]], "relaxed_in": "r²SCAN", "starting_structure": "a calculated one from the Alexandria database"}, "values": {"plasma_frequency_eV": 2.25, "rms_fermi_velocity_1e5_m_per_s": 2.68, "resistivity_times_mean_free_path_1e-16_ohm_m2": 28.7, "lowest_plasma_frequency_eV": 2.19, "highest_plasma_frequency_eV": 2.3, "resistivity_times_mean_free_path_along_best_axis_1e-16_ohm_m2": 28.3, "resistivity_times_mean_free_path_along_worst_axis_1e-16_ohm_m2": 29.2}, "ground_state": {"method": "r²SCAN", "program": "dft", "energy_above_hull_meV_per_atom": 58, "magnetic_order": "none"}, "notes_on_the_results": {"notes": ["The plasma frequency is 2.30 eV along [101], 2.27 along [10−1] and 2.19 along b, with a root mean square of 2.25. On their own k-mesh, these sums have 0.58 states per eV and atom at the Fermi level.", "The resistivity times λ is 28.3 × 10⁻¹⁶ Ω m² at 13° from the normal to the bc plane, 28.5 along b and 29.2 at 13° from c, with a harmonic mean of 28.7."]}, "run_times": {"this_property": ["r²SCAN single point with band energies, 11 runs (11 atoms, 192 k-points): from 10 s (bands at 94 k-points) to 74 s (bands at 1,900 k-points) on 16 vCPUs (AMD EPYC), summing to 6.8 min.", "BoltzTraP2, band interpolation and Boltzmann transport, 4 runs (11 atoms): from 3 s (6 bands, 94 irreducible k-points) to 12 s (7 bands, 1,880 irreducible k-points) on 4 vCPUs (AMD EPYC), summing to 21 s.", "BoltzTraP2, band interpolation and Boltzmann transport (11 atoms, 7 bands, 5,700 irreducible k-points): 2.1 min on 32 vCPUs (AMD EPYC).", "Together these used 2.9 vCPU-hours."]}}